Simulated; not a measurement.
{"formula": "Ca4Bi6O13", "space_group": "Amm2", "property": "effective masses", "method": {"name": "r²SCAN without spin–orbit coupling or phonons, as the bare bands' conductivity masses, averaged over each edge's carriers at 300 K", "program": "The DFT code and BoltzTraP2 26.3.1", "known_error": "In our tests against HSE06 with spin–orbit coupling, r²SCAN's mean masses were 8% off for the electrons of 12 semiconductors and 13% off for the holes of nine, which were mostly too light."}, "notes": ["A carrier's mass is the harmonic mean over directions.", "The distance to the next band is the least at one k-point, among the states within 0.1 eV of the edge.", "Spin–orbit coupling on its heavy atoms can change the masses markedly.", "Values are capped at 50 mₑ. A heavier mass is only rough, and the interpolation's noise can make it far too light.", "The calculated cell is nearly 2 copies of a smaller one. That folds the bands, so the next band can be the same one, brought from another wavevector.", "The remaining notes are on the crystal's structure and ground state.", "With spin–orbit coupling a gap in r²SCAN is usually too narrow, so it needn't be nearer the real one than the gap without."], "values": {"electron_mass_mₑ": 0.39, "electron_masses_by_direction_mₑ": {"along a": 0.14, "along c": 1.8, "along b": "over 50"}, "electron_density_of_states_mass_mₑ": 1.7, "effective_density_of_conduction_states_at_300_K_per_cm3": 5.7e+19, "distance_to_the_next_conduction_band_eV": 0.45, "hole_mass_mₑ": 1.4, "hole_masses_by_direction_mₑ": {"along b": 0.83, "along c": 1.9, "along a": 2.8}, "hole_density_of_states_mass_mₑ": 1.5, "effective_density_of_valence_states_at_300_K_per_cm3": 4.6e+19, "distance_to_the_next_valence_band_eV": 0.24}, "structure": {"cell": {"a": 7.229, "b": 17.473, "c": 5.935}, "sites": [["Ca", "8f", 0.2469, 0.2147, 0], ["Bi", "4c", 0.2723, 0, 0.0707], ["Bi", "4d", 0, 0.1118, 0.5495], ["Bi", "4e", 0.5, 0.1136, 0.558], ["O", "2a", 0, 0, 0.168], ["O", "4d", 0, 0.217, 0.7156], ["O", "4e", 0.5, 0.2203, 0.706], ["O", "8f", 0.2432, 0.1536, 0.3559], ["O", "8f", 0.267, 0.0895, 0.8401]], "relaxed_in": "r²SCAN", "starting_structure": "a calculated one from the Materials Project"}, "ground_state": {"method": "r²SCAN", "program": "dft", "energy_above_hull_meV_per_atom": 4, "magnetic_order": "none"}, "notes_on_the_results": {"notes": ["Electrons: 0.14 mₑ along a, 1.76 along c and 420 along b, with a harmonic mean of 0.39. Their density-of-states mass, with all bands and valleys, is 1.74 mₑ. At the edge's own wavevector, the next band lies 0.65 eV higher. Among the states within 0.1 eV of the edge, that vertical distance falls to about 0.45 eV.", "The remaining notes are on the crystal's structure and ground state.", "The crystal's relaxation began in space group Cm with 46 atoms in the primitive cell, and ended within 0.03 Å of the higher symmetry of space group Amm2.", "Without spin–orbit coupling, a wide gap in r²SCAN of an oxide of Bi is typically within about 10% of the measured edge of absorption."]}, "run_times": {"this_property": ["r²SCAN single point with band energies, 6 runs (23 atoms, 24 k-points): from 21 s (bands at 34 k-points) to 75 s (bands at 248 k-points) on 16 vCPUs (AMD EPYC), summing to 5.7 min.", "BoltzTraP2, band interpolation and Boltzmann transport (23 atoms, 5 bands, 692 irreducible k-points): 15 s on 4 vCPUs (AMD EPYC).", "Together these used 91 vCPU-minutes."]}}